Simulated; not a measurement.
{"formula": "NaBH4", "space_group": "P4_2/nmc", "property": "point defect", "of": {"defect": "H vacancy"}, "method": {"name": "r²SCAN supercell at one k-point, searched from several starting structures in PBEsol, corrected for its size, and set against HSE06's band edges", "program": "VASP 6.6.1, with our DFT code for the band edges and the permittivity, and pydefect 0.10.1 for the correction", "known_error": "Seven anion vacancies' levels were 0.6 eV from measured ones on average; formation energies were 0.5 eV off for Schottky and Frenkel pairs, nearly all in halides, and a like calculation of neutral oxygen vacancies was 0.8 eV off."}, "notes": ["Charges from +1 to −1 were calculated, in a supercell of 96 atoms whose images lie 10.4 Å apart. There, at one mean-value k-point, away from Γ, VASP relaxed six defect structures with PBEsol, and then, with r²SCAN, the best at each charge that the defect held. A relaxation stops, often at its first step in the second functional, once it is predicted to gain under 4 meV more in the first or 8 meV in the second, and that gain is counted. One that runs out of steps may have up to 50 meV left. The size correction (after Kumagai and Oba) uses a static permittivity of 4.9 to 7.6 by axis.", "The remaining notes are on the crystal's structure and ground state.", "The gap in r²SCAN is typically 20 to 30% too narrow, by our tests."], "caution": "Some of these results are doubtful; see the notes after them.", "values": {"host_band_gap_eV": 7.62, "stable_charges": [1, 0, -1], "transition_levels": [{"charges": "+1/0", "above_valence_band_eV": 4.01, "below_conduction_band_eV": 3.6}, {"charges": "0/-1", "above_valence_band_eV": 5.44, "below_conduction_band_eV": 2.17}], "formation_energy_with_fermi_level_at_valence_band_top_eV": {"+1": -2.63, "0": 1.39, "-1": 6.83}, "formation_energy_with_fermi_level_in_mid_gap_eV": 1.18, "growth_for_these_energies": {"chemical_potentials_from_elements_at_0_K_eV": {"H": -0.48}, "in_equilibrium_with": ["solid NaH from the Materials Project", "solid Na₂B₁₂H₁₂ from the Materials Project"]}, "unpaired_electrons": {"+1": 0, "0": 1, "-1": 0}, "capture_of_a_carrier": {"charge_before": 0, "captures": "hole", "zero_phonon_line_eV": 4.01, "relaxation_energy_eV": 2.04, "mean_phonon_energy_meV": 57, "huang_rhys_factor": 36.0, "classical_barrier_to_nonradiative_capture_eV": 0.48, "emission_peak_if_radiative_eV": 1.98, "emission_width_at_300_K_eV": 0.89}}, "structure": {"origin_choice": 2, "cell": {"a": 4.294, "c": 5.802}, "sites": [["Na", "2a", 0.75, 0.25, 0.75], ["B", "2b", 0.75, 0.25, 0.25], ["H", "8g", 0.25, 0.5175, 0.6295]], "relaxed_in": "r²SCAN", "starting_structure": "a calculated one from the Materials Project"}, "ground_state": {"method": "r²SCAN", "program": "our DFT code", "energy_above_hull_meV_per_atom": 0, "magnetic_order": "none"}, "notes_on_the_results": {"notes": ["Aligned by the mean electrostatic potential, HSE06's valence-band top lies 0.55 eV below r²SCAN's, and its conduction-band bottom 0.25 eV above r²SCAN's, whose gap is 6.82 eV with the supercell's settings. Unless it is said below, a deep level stays put while those edges move, so its depth changes by that edge's shift.", "At a charge of +1, one B atom nearby moves 1.2 Å away from the site, and then has 4 H at 1.20 to 1.33 Å, while one other B atom moves 0.8 Å towards the site. At a charge of 0, with one unpaired electron and 79% of the atoms' spin on one B, its nearest B (at first 1.22 Å away) moves about 0.1 Å outwards. At a charge of −1, its nearest B (at first 1.22 Å away) moves about 0.05 Å outwards.", "By these energies the crystal can't form from H₂ at 1000 K and 1 bar (−0.71 eV for H), so the growth that needs the least of that gas is taken, whether or not it is the best.", "At a charge of 0 the defect can capture a hole from the valence-band top, which frees 4.01 eV. The atoms then move, by 6.5 amu^½ Å in mass-weighted distance, and give 2.04 eV to phonons, so the emission peaks at 1.98 eV. Of that relaxation, 0.56 eV is the correction for the cell's size, mostly for the ions' polarisation beyond it. The motion and its forces are only those within the cell. By the forces that set off that motion, the phonons' mean energy is 57 meV, and so the Huang–Rhys factor is 36. That makes the band 0.80 eV wide at half its height in the cold, and 0.89 eV at 300 K. The two states' parabolas cross 0.48 eV up, which is the classical barrier to capture without light. Any error in HSE06's gap passes into these energies. Stiff modes rule the phonons' mean energy, so the Huang–Rhys factor is a lower bound. The hole is taken from its band's edge, though by this method it first traps itself in this crystal, by 1.46 eV, which would lower the zero-phonon line by as much. In our tests in GaN, this method's emission peaks were 0.15 to 0.9 eV too low.", "With the Fermi level less than 2.63 eV above the valence-band top, or less than 0.79 eV below the conduction-band bottom, its energy is below zero, so it would form until it had pushed the Fermi level back.", "Only the nearest neighbours are listed, so longer bonds may be left out. HSE06 often makes so wide a gap too narrow, by a few tenths of an eV or, in the widest, by over 2 eV, so levels may lie further from one edge or both than is given, and one just inside the true gap may be missed. The edges' error also passes into the formation energies of charged states, and of those with a shallow or localised carrier."]}, "run_times": {"this_property": ["Our DFT code, r²SCAN single point, 2 runs (12 atoms): 5 s (96 k-points) and 5 s (360 k-points) on 4 vCPUs (Intel Xeon).", "Our DFT code, HSE06 single point with band energies (12 atoms, 54 k-points, bands at 4 k-points): 10 s on 16 vCPUs (AMD EPYC).", "Our DFT code, r²SCAN single point with band energies (12 atoms, 245 k-points, bands at 4 k-points): 4 s on 4 vCPUs (AMD EPYC).", "Our DFT code, r²SCAN DFPT Γ-point phonons, permittivity and Born charges with their ground state (12 atoms, 96 k-points, further k-points of its own for the field's response): 17 s on 4 vCPUs (Intel Xeon Platinum 8488C).", "pydefect, finite-size charge corrections, 7 runs: 2 s each on 4 vCPUs, summing to 14 s.", "Its runs, timed or not, include those on the perfect crystal, and any on an element, but not those behind its hull of competing phases."]}}